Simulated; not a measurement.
{"property": "binding of a point defect to a dislocation", "host": "GaSb", "host_structure": "zinc-blende", "dislocation": "30° Shockley partial", "burgers_vector": "1/6⟨112⟩, 2.50 Å long", "line": "⟨110⟩", "glide_plane": "{111}", "core": "Ga core", "form": "glide set, with its core atoms paired along the line", "defect": "Al in place of Ga", "series": ["Substitutes for Ga, and its vacancy, at the 30° Shockley partial (Ga core) in GaSb, by defect", "Al in place of Ga at the dislocations of GaSb, by dislocation"], "definition": "The defect's energy in the perfect crystal less that at its best place found at the core, each over the same cell without it, so that a positive value means attraction. The defect is defined by the atoms added and removed, and may take any shape. The main value has the Fermi level at the middle of each method's own gap, and on each side the charge that HSE06 makes stable there, among those found. The cores' own bands keep their filling.", "cell": "A periodic cell of 576 atoms, 17.3 Å long along the line, has two straight dislocations of opposite sign, joined by a ribbon of intrinsic stacking fault. Each lies 21 Å from the nearest other, and the cell was strained to cancel its mean stress, except along the line. The two cores are chemically unlike, and can carry opposite charges, which shifts each one's electrostatic potential. One dislocation takes the defect.", "method": "Plane-wave PAW DFT in our DFT code, at 0 K, with no vibrations or spin–orbit coupling. Every run has a cutoff of 330 eV (the middle of its fade, and below the program's default for many elements), with our DFT code's larger frozen core for Sb, and Gaussian smearing of 0.01 eV. r²SCAN relaxed the structures, at its own lattice. The values in HSE06 and a dielectric-dependent r²SCAN hybrid (6.4% exact exchange, which is 1/ε∞ in r²SCAN) are single points on those. Each supercell's energy follows our DFT code's search for lower electronic states, magnetic ones included. The reference is a perfect supercell of 576 atoms with the same length along the line. Forces are under 0.02 eV/Å, at the k-point (¼, ¼, ¼). Charged cells have Kumagai and Oba's correction, with r²SCAN's static permittivity (a mean of 16.8), and the two cells are aligned by the potential at the atoms farthest from the cores. A charge counts only where our own test finds its carriers bound to the defect, and not spread through the cell or along a core. A carrier that only a hybrid's own relaxation would trap is missed.", "search": "At the core the learned potential PET-MAD made 62 relaxations, from unlike sites and from random leaps. At each charge of the main search another learned potential relaxed 41 starts. DFT relaxed 22 structures: the lowest of those and some sites picked for their strain or bonding, and at other charges its own lowest and some with a bond opened. The perfect crystal was searched likewise, with 3 in DFT.", "known_errors": "This kind of calculation missed its small check against measurements. In Si, r²SCAN binds neutral O 44% and neutral B 90% more strongly than measured, and neutral Au 53% more weakly, though measurements average over sites. A weaker check of sites, mostly against images of nitride alloys, passed with 9 of 10: in eight cases in GaN, AlN and diamond (four from one experiment) r²SCAN puts the solute on the observed side of the core, as its size alone would, and in GaN it picks the dislocation that gathers more Al, but not the one that gathers more Mg. Binding energies in other hosts, and the charge levels, are unchecked. In 15 repeats, a cell with 1.8 times the atoms changed r²SCAN's binding by 0.025 eV (3%) on average, and by up to 0.08 eV (20%) for a charged dopant in GaAs. In 5, a longer line changed it by 0.016 eV (1%) on average. In 29 random cases, two searches from different seeds, one twice as wide and neither with exchanges of atoms, gave main values within 0.05 eV in 25. For a vacancy and an interstitial in SiC they differed by 0.6 and 0.7 eV (19 and 66%). In 6 cases the energy at some charge differed by over 0.1 eV, so the other charges and the levels are less sure. On 67 bindings in 14 semiconductors, r²SCAN in VASP differed by 0.024 eV (2%) on average, and at most by 0.18 eV (43%), for Cu in InP. That leaves out five in which VASP ended in another spin state, and those in which it gave no value. In 58 tests of r²SCAN, PBEsol and RPBE on small cells, these settings gave forces within 0.5% of those at 600 eV with the default cores.", "doubts": ["Some of these results are doubtful; see the notes after them."], "charge": {"at_the_core": 0, "in_the_perfect_crystal": 0}, "binding_energy_eV": {"r²SCAN": 0.04, "HSE06": 0.04, "dielectric-dependent r²SCAN hybrid": 0.04}, "agreement": "All find attraction. They span 0.00 eV, or 0% of their mean size.", "by_charge": {"+2": {"r²SCAN at the core": "4 Sb at 2.67–2.76 Å, 0.0 μB, but not stable while the clean core is neutral, so the core itself may hold these carriers", "r²SCAN in the perfect crystal": "leaves holes in a band"}, "+1": {"r²SCAN at the core": "leaves holes in a band", "r²SCAN in the perfect crystal": "not calculated"}, "0": {"r²SCAN at the core": "4 Sb at 2.67–2.69 Å, 0.0 μB", "r²SCAN in the perfect crystal": "4 Sb at 2.67 Å, 0.0 μB", "binding_eV": {"r²SCAN": 0.04, "HSE06": 0.04}}, "−2": {"r²SCAN at the core": "leaves electrons in a band", "r²SCAN in the perfect crystal": "leaves electrons in a band"}}, "charge_levels": {"about": "Transitions between the charges that count, in eV above the perfect crystal's valence edge, so with no shallow, hydrogen-like ones. HSE06 has only the charges that r²SCAN makes stable, or nearly so, in or near its gap, at the core or in the crystal. The core's are given only within the window in which the clean core stays neutral, as judged by the clean array's bands and by opening a bond to trap two carriers.", "r²SCAN": {"crystal's_gap": 0.42, "in_the_perfect_crystal": "none found", "window": [0.09, 0.36], "at_the_core": "none found", "binding_eV_with_the_Fermi_level_at_the_window's_ends": [0.04, 0.04]}, "HSE06": {"crystal's_gap": 0.78, "in_the_perfect_crystal": "none found", "window": [0.1, 0.69], "at_the_core": "none found", "binding_eV_with_the_Fermi_level_at_the_window's_ends": [0.04, 0.04]}}, "by_place": {"about": "r²SCAN's binding at each unlike place that it relaxed, with the charge 0 there and in the perfect crystal.", "columns": ["x from the core's middle (Å)", "y", "the clean site's volume (% over the crystal's)", "nearest atoms", "binding (eV)"], "rows": [[3.5, 0.4, 2.0, "4 Sb at 2.67–2.69 Å", 0.04], [2.0, -3.1, 5.0, "4 Sb at 2.69–2.74 Å", 0.03], [2.0, -3.2, 3.8, "4 Sb at 2.68–2.74 Å", 0.03], [-3.4, 0.4, 0.8, "4 Sb at 2.67–2.68 Å", 0.03], [-1.9, -3.1, 3.6, "4 Sb at 2.65–2.77 Å", 0.02], [-11.2, 11.0, 0.1, "4 Sb at 2.67 Å", 0.0, "between the dislocations"], [0.1, 0.6, -5.2, "1 Ga + 3 Sb at 2.55–2.71 Å", -0.11], [0.0, 0.6, -4.7, "1 Ga + 3 Sb at 2.55–2.70 Å", -0.11]]}, "structures_in_r²SCAN": {"about": "Of the main states. Atoms are given in Å from the guest, with z along the line, and at the core y normal to {111}. The crystal's nearest neighbours are 2.66 Å apart. A Löwdin charge depends on its basis, and suits only a comparison of the two places.", "clean_core": {"period_ang": 8.67, "in_8.67_ang_of_line": {"rings_of_3_4_5_or_7_atoms": {"5": 3}, "atoms_without_their_four_usual_neighbours": {"Ga bonded to 1 Ga and 3 Sb": 2}}, "shortest_and_longest_bonds_ang": {"Ga–Sb": [2.61, 2.76], "Ga–Ga": [2.51, 2.51]}, "least_and_greatest_bond_angle_deg": [87, 130]}, "at_the_core": {"ang_from_the_core's_middle": 3.5, "side": "level with its middle", "clean_site's_Voronoi_volume_percent_over_the_crystal's": 2.0, "clean_site's_neighbours": {"Sb": 4}, "electron's_potential_energy_at_the_clean_site_over_the_far_atoms'_eV": 0.08, "nearest_atoms": "4 Sb at 2.67–2.69 Å", "ang_off_its_site": 0.01, "host_atoms_that_moved_over_0.3_bonds": 0, "Lowdin_charge_e": 0.08, "moment_added_to_the_cell_muB": 0.0, "atoms": ["Al 0.00 0.00 0.00", "Sb 2.50 -0.93 -0.15", "Sb -1.36 -0.87 2.14", "Sb 0.24 2.67 0.15", "Sb -1.09 -0.96 -2.26", "Ga -1.50 -3.52 1.67", "Ga -0.93 3.58 -2.02", "Ga 0.14 -0.09 4.24", "Ga 2.32 -3.60 -0.42", "Ga 3.85 -0.03 1.98", "Ga -3.37 0.22 -2.78", "Ga -0.96 3.58 2.36", "Ga 3.76 -0.03 -2.31", "Ga 0.15 -0.09 -4.44", "Ga 2.74 3.54 0.05", "Sb -0.23 -4.46 -0.50", "Ga -1.46 -3.57 -2.70", "Sb -3.40 2.72 -1.86"]}, "in_the_perfect_crystal": {"nearest_atoms": "4 Sb at 2.67 Å", "ang_off_its_site": 0.0, "host_atoms_that_moved_over_0.3_bonds": 0, "Lowdin_charge_e": 0.05, "moment_added_to_the_cell_muB": 0.0, "relaxation_volume_from_the_cell's_pressure_ang3": 1.4, "atoms": ["Al 0.00 0.00 0.00", "Sb 0.00 2.67 0.00", "Sb 1.26 -0.89 2.18", "Sb 1.26 -0.89 -2.18", "Sb -2.52 -0.89 0.00", "Ga 3.76 0.00 -2.17", "Ga 0.00 0.00 4.34", "Ga -1.25 3.55 -2.17", "Ga 0.00 0.00 -4.34", "Ga -2.51 -3.55 0.00", "Ga -3.76 0.00 -2.17", "Ga 1.25 -3.55 -2.17", "Ga 2.51 3.55 0.00", "Ga 3.76 0.00 2.17", "Ga 1.25 -3.55 2.17", "Ga -3.76 0.00 2.17", "Ga -1.25 3.55 2.17"]}}, "notes_on_the_results": {"doubts": ["Our DFT code warned of gap_may_close in HSE06 and the dielectric-dependent r²SCAN hybrid."]}, "run_times": ["r²SCAN relaxation of the host alone in the dipole's cell, with a search for lower electronic states, in our DFT code (576 atoms): 65 s on one H100.", "a search of a defect's sites and shapes, with the learned potential PET-MAD, 2 runs (576 atoms): 195 to 219 s each on 16 vCPUs (AMD EPYC).", "r²SCAN relaxation of the defect in the dipole's cell, with a search for lower electronic states, in our DFT code, 22 runs (576 atoms): 57 to 162 s each on one H100.", "relaxations with a learned potential, and not DFT, 7 runs (576 atoms): 3 to 6 s each on one shared H100.", "r²SCAN relaxation of the host after the guest has left, in the dipole's cell, with a search for lower electronic states, in our DFT code (576 atoms): 86 s on one H100.", "HSE06 single point of the defect in the dipole's cell, with a search for lower electronic states, in our DFT code, 2 runs (576 atoms): 142 to 143 s each on one H100.", "HSE06 single point of the host alone in the dipole's cell, with a search for lower electronic states, in our DFT code (576 atoms): 136 s on one H100.", "r²SCAN relaxation of carriers that the clean core traps, in the dipole's cell, with a search for lower electronic states, in our DFT code, 2 runs (576 atoms): 66 to 72 s each on one H100.", "HSE06 single point of carriers that the clean core traps, in the dipole's cell, with a search for lower electronic states, in our DFT code (576 atoms): 133 s on one H100.", "dielectric-dependent r²SCAN hybrid single point of the defect in the dipole's cell, with a search for lower electronic states, in our DFT code (576 atoms): 165 s on one H100.", "dielectric-dependent r²SCAN hybrid single point of the host alone in the dipole's cell, with a search for lower electronic states, in our DFT code (576 atoms): 178 s on one H100.", "r²SCAN relaxation of the host alone in the perfect supercell, with a search for lower electronic states, in our DFT code (576 atoms): 57 s on one H100.", "r²SCAN relaxation of the defect in the perfect supercell, with a search for lower electronic states, in our DFT code, 3 runs (576 atoms): 61 to 69 s each on one H100.", "HSE06 single point of the defect in the perfect supercell, with a search for lower electronic states, in our DFT code (576 atoms): 141 s on one H100.", "HSE06 single point of the host alone in the perfect supercell, with a search for lower electronic states, in our DFT code (576 atoms): 136 s on one H100.", "dielectric-dependent r²SCAN hybrid single point of the defect in the perfect supercell, with a search for lower electronic states, in our DFT code (576 atoms): 189 s on one H100.", "dielectric-dependent r²SCAN hybrid single point of the host alone in the perfect supercell, with a search for lower electronic states, in our DFT code (576 atoms): 161 s on one H100."]}